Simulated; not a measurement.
{"formula": "AgScSe2", "space_group": "P2_12_12_1", "property": "band gap", "method": {"name": "HSE06, without phonons or spin–orbit coupling, but for the values that name the coupling", "program": "dft", "known_error": "In our tests on 80 compounds of Cu or Ag, HSE06 missed the measured gap by 0.35 eV on average, and was usually too narrow."}, "notes": ["The remaining notes are on the crystal's structure and ground state.", "A real form can lie above another if it is made at high pressure or temperature. DFT can also misrank two forms, as r²SCAN puts rutile above anatase, and hcp Co above bcc."], "caution": "The crystal's structure or ground state is in some doubt; see the notes after the results.", "values": {"band_gap_eV": 1.67, "gap_type": "direct", "valence_top_at": "Γ", "conduction_bottom_at": "Γ", "least_direct_gap_eV": 1.67, "band_gap_with_spin_orbit_eV": 1.67}, "structure": {"cell": {"a": 3.988, "b": 6.775, "c": 13.224}, "sites": [["Ag", "4a", 0.0245, 0.2133, 0.3811], ["Sc", "4a", 0.2254, 0.7196, 0.3698], ["Se", "4a", 0.224, 0.5765, 0.7252], ["Se", "4a", 0.2303, 0.9709, 0.531]], "relaxed_in": "r²SCAN", "starting_structure": "a calculated one from the Materials Project"}, "ground_state": {"method": "r²SCAN", "program": "dft", "energy_above_hull_meV_per_atom": 18, "band_gap_eV": 1.08, "magnetic_order": "none"}, "notes_on_the_results": {"notes": ["Spin–orbit coupling doesn't change the gap in r²SCAN on this structure, and so is taken not to change HSE06's.", "The remaining notes are on the crystal's structure and ground state.", "Another structure of this formula, one from the Materials Project in space group P-3m1, lies 18 meV per atom below the crystal."]}, "run_times": {"this_property": ["HSE06 single point with band energies (16 atoms, 40 k-points, bands at 5 k-points): 92 s on 16 vCPUs (AMD EPYC).", "r²SCAN+SOC single point with band energies (16 atoms, 24 k-points, with a search for the band edges over many further k-points): 2.9 min on 16 vCPUs (Intel Xeon).", "Together these used 71 vCPU-minutes.", "Of these, the runs added for a study of the band edges with spin–orbit coupling (methods run: r²SCAN+SOC) used 46 vCPU-minutes.", "A calculation may also rest on runs that weren't added for it."]}}